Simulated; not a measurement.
{"material": "amorphous Ti₂Y₂O₇ on monolayer MoS₂", "family": "amorphous insulators on monolayer channels", "design": {"channel": "MoS2", "host": "Y", "guest": "Ti", "share": 0.5, "nitrogen": 0}, "what": "one periodic stack of amorphous Ti₂Y₂O₇ and monolayer MoS₂, with two interfaces", "formula": "Mo12Ti20Y20H8O74S24", "method": "A stack is periodic, with one perfect trigonal prismatic sheet of 12 formula units between the two faces of a film of the insulator. The film was melted and quenched alone by the learned potential PET-MAD, with every mass set to 25 u, and four hydrogens on each face, which extra anions balance (two H₂O in an oxide). Restraints kept it within 21 Å, the anions apart, and each hydrogen on an anion near its face. That potential, with D3's dispersion, laid the sheet on the film and set the stack's height. Then r²SCAN+rVV10 relaxed its atoms for up to about eight steps at Γ, and r²SCAN at one other k-point lined up the sheet and the film's middle by the potentials at their atoms. The insulator's edges are medians over 6 cells of the glass alone, which PET-MAD quenched and r²SCAN relaxed. They are from PBE0 with 1/ε∞ of exact exchange, in one snapshot of PET-MAD's zero-point and 300 K vibrations. The sheet is cut from the 2H crystal, as r²SCAN+rVV10 relaxes that. Its edges are the free sheet's in HSE06, each moved as spin–orbit coupling moves r²SCAN's. The code is our DFT code, but for the crystal, the spin–orbit shifts and the glass's ε∞, which are VASP's.", "check_against_measurements": {"summary": "This method failed its check, against 20 barriers for holes by photoemission on MoS₂ and WS₂ of one or more layers. A change of insulator was 1.31 eV off (root mean square), where 0.5 was allowed and predicting no change gives 1.28. The values were 1.0 eV off, and the worst, one each of TiO₂ and ZnO, 2.5 eV. Three changes of channel on silica were 0.95 eV off, against 0.57. Six conduction edges by internal photoemission were from 0.4 eV too low to 1.4 eV too high. These figures are from before hydrogen was tethered to the anions in the melt. The channel's gap, which the barrier for electrons subtracts, is unchecked, as are the density, the permittivity and the bonds.", "properties": {}}, "caveats": ["The barriers rest on the dipoles of the film's faces, which the potential and the assumed amount of hydrogen set, and the standard errors leave that out. The potential feels no long-range field, and nothing keeps a film unpolarised. So a stack's barriers are for the film's middle, between faces whose own can differ by 2 eV. An insulator that is grown on a sheet may meet it quite differently, and its screening of the sheet's gap isn't included.", "A stack has a gap if r²SCAN gives it over 0.3 eV at its one k-point. The others are averaged in, and the mean is unsound if they are the majority.", "By our own rule, a cell is partly crystallised if its cations' strongest Bragg peak is over half a perfect crystal's. Glassy ones have 0.15 to 0.4 of it, and some lie between.", "The hybrid's gaps of these glasses can miss those of real films by about 2 eV either way. Silica's is 9.9 eV against a measured 8.9 (Afanas'ev and Stesmans, 2000).", "The quick quench leaves defects in some films, such as molecules of water, or silicon with under four anions."], "against_photoemission": "This very pair wasn't compared. In the check's TiO₂ on monolayer MoS₂, the barrier for holes is within 0.1 eV of one group's measured value. In the check's TiO₂ on multilayer MoS₂, the barrier for holes is 2.49 eV above one group's measured value. Those two groups' measurements conflict by about 2.5 eV, once the calculated change with thickness is allowed for. This design may miss by another amount.", "this_stack": {"electron_barrier_ev": 1.93, "hole_barrier_ev": 1.202, "r2scan_gap_at_one_k_point_ev": 2.037}, "mean_of_all_stacks": {"electron_barrier_ev": 2.047, "hole_barrier_ev": 1.086, "percent_with_a_gap": 100.0}, "partly_crystallised": false, "strongest_bragg_peak_of_the_cations": 0.333, "closest_pair_across_without_hydrogen": {"atoms": "S–O", "angstrom": 2.81}, "hydrogens_on_no_anion": 0, "oxygens_with_two_or_more_hydrogens": 1, "quench_ps": 14.7, "structure_from_learned_potential": {"lattice_angstrom": [[11.0, 0.0, 0.0], [-5.5, 9.526, 0.0], [0.0, 0.0, 22.521]], "sites_fractional": [["Mo", 0.1941, 0.6676, 0.0627], ["S", 0.8615, 0.3345, 0.9914], ["S", 0.8613, 0.3366, 0.13], ["Mo", 0.3624, 0.0023, 0.064], ["S", 0.0291, 0.6697, 0.9929], ["S", 0.0237, 0.6659, 0.1299], ["Mo", 0.1946, 0.1674, 0.0625], ["S", 0.8627, 0.8359, 0.9921], ["S", 0.8599, 0.8342, 0.1305], ["Mo", 0.3614, 0.5015, 0.062], ["S", 0.0288, 0.1675, 0.9927], ["S", 0.0281, 0.1688, 0.131], ["Mo", 0.5306, 0.8353, 0.063], ["S", 0.1951, 0.5023, 0.9931], ["S", 0.1949, 0.5013, 0.1307], ["Mo", 0.5284, 0.3358, 0.0613], ["S", 0.1964, 0.0001, 0.9954], ["S", 0.1936, 0.0008, 0.1325], ["Mo", 0.6949, 0.6674, 0.0608], ["S", 0.3599, 0.3342, 0.9931], ["S", 0.3623, 0.3358, 0.1305], ["Mo", 0.8617, 0.0021, 0.0616], ["S", 0.5274, 0.6682, 0.993], ["S", 0.5302, 0.6672, 0.1311], ["Mo", 0.6957, 0.1697, 0.061], ["S", 0.3643, 0.8364, 0.9954], ["S", 0.3629, 0.8342, 0.1321], ["Mo", 0.8594, 0.5007, 0.0602], ["S", 0.5259, 0.1669, 0.993], ["S", 0.5315, 0.1722, 0.1305], ["Mo", 0.0273, 0.8345, 0.0624], ["S", 0.6926, 0.5007, 0.9912], ["S", 0.6953, 0.5023, 0.1297], ["Mo", 0.0278, 0.3348, 0.0613], ["S", 0.6945, 0.0014, 0.9926], ["S", 0.6971, 0.0054, 0.1302], ["Y", 0.4845, 0.8333, 0.5462], ["O", 0.1965, 0.3199, 0.53], ["O", 0.0789, 0.4187, 0.2655], ["Ti", 0.4065, 0.5603, 0.6981], ["Ti", 0.3697, 0.0423, 0.4978], ["Y", 0.7247, 0.2098, 0.7701], ["Ti", 0.0021, 0.8389, 0.4621], ["O", 0.1535, 0.009, 0.3], ["Y", 0.3162, 0.2671, 0.6021], ["Y", 0.3396, 0.0241, 0.8196], ["O", 0.2937, 0.8481, 0.5207], ["Ti", 0.4589, 0.8603, 0.7036], ["O", 0.1928, 0.96, 0.4512], ["O", 0.9994, 0.5599, 0.6775], ["O", 0.2446, 0.4292, 0.7421], ["O", 0.5406, 0.0701, 0.5425], ["Y", 0.5889, 0.4117, 0.8028], ["O", 0.1649, 0.7022, 0.2382], ["Y", 0.964, 0.1471, 0.6879], ["O", 0.5235, 0.2534, 0.631], ["O", 0.4365, 0.0301, 0.2625], ["O", 0.1848, 0.0509, 0.873], ["O", 0.3411, 0.083, 0.7255], ["O", 0.5559, 0.7675, 0.698], ["Ti", 0.2423, 0.3749, 0.824], ["O", 0.907, 0.1519, 0.4753], ["O", 0.7489, 0.7629, 0.4588], ["Y", 0.3747, 0.8002, 0.28], ["O", 0.0785, 0.3627, 0.641], ["Y", 0.9872, 0.996, 0.8237], ["O", 0.049, 0.2527, 0.3613], ["O", 0.0983, 0.8774, 0.7753], ["Y", 0.234, 0.7282, 0.4289], ["O", 0.8955, 0.72, 0.5347], ["O", 0.7345, 0.4076, 0.735], ["O", 0.8062, 0.5293, 0.8421], ["Ti", 0.057, 0.5903, 0.2934], ["O", 0.1905, 0.6131, 0.3447], ["O", 0.7424, 0.5109, 0.4226], ["O", 0.0863, 0.2383, 0.8531], ["O", 0.977, 0.6982, 0.3236], ["O", 0.6001, 0.8771, 0.2468], ["O", 0.101, 0.5884, 0.7861], ["O", 0.5496, 0.556, 0.742], ["O", 0.9967, 0.9783, 0.5138], ["Ti", 0.7444, 0.9773, 0.2931], ["Ti", 0.5788, 0.7241, 0.4201], ["Y", 0.1126, 0.1677, 0.4427], ["O", 0.6033, 0.0531, 0.7022], ["O", 0.9493, 0.3159, 0.7419], ["Y", 0.5113, 0.363, 0.4413], ["Y", 0.9616, 0.3115, 0.5543], ["Ti", 0.8622, 0.5203, 0.4944], ["O", 0.0136, 0.6729, 0.4506], ["O", 0.309, 0.2699, 0.3968], ["O", 0.8333, 0.868, 0.2843], ["Ti", 0.2607, 0.6871, 0.8242], ["Y", 0.6955, 0.1366, 0.4395], ["O", 0.3614, 0.1941, 0.5206], ["O", 0.3512, 0.8891, 0.3646], ["Ti", 0.6925, 0.6514, 0.526], ["O", 0.7555, 0.1195, 0.3498], ["Ti", 0.09, 0.4674, 0.7071], ["O", 0.8271, 0.3428, 0.48], ["O", 0.239, 0.8084, 0.8765], ["O", 0.6934, 0.4771, 0.5412], ["O", 0.8059, 0.666, 0.6739], ["O", 0.6553, 0.9399, 0.481], ["O", 0.2881, 0.6558, 0.6867], ["O", 0.511, 0.5619, 0.3768], ["O", 0.5555, 0.1973, 0.8232], ["O", 0.7018, 0.5436, 0.2818], ["O", 0.5733, 0.3051, 0.3503], ["Y", 0.2679, 0.4416, 0.3422], ["O", 0.2882, 0.6147, 0.5585], ["Ti", 0.7227, 0.7439, 0.7205], ["O", 0.4153, 0.9, 0.6302], ["O", 0.4249, 0.7146, 0.4581], ["Ti", 0.5758, 0.127, 0.6234], ["Y", 0.9378, 0.6464, 0.7595], ["O", 0.1093, 0.85, 0.6507], ["Y", 0.7678, 0.4527, 0.6369], ["Ti", 0.1638, 0.0003, 0.7083], ["O", 0.3895, 0.8499, 0.7814], ["O", 0.973, 0.9247, 0.3965], ["Y", 0.3677, 0.0913, 0.343], ["Ti", 0.3083, 0.5073, 0.5036], ["O", 0.9723, 0.5254, 0.5607], ["Y", 0.1696, 0.7049, 0.6097], ["O", 0.1244, 0.0945, 0.6386], ["O", 0.6274, 0.8334, 0.3565], ["O", 0.8779, 0.1374, 0.2537], ["O", 0.8404, 0.9175, 0.6879], ["Ti", 0.7393, 0.4626, 0.3407], ["Y", 0.6009, 0.6663, 0.2826], ["Ti", 0.9875, 0.8705, 0.3198], ["O", 0.8679, 0.0762, 0.5874], ["O", 0.3033, 0.5626, 0.8531], ["O", 0.4865, 0.1297, 0.4358], ["Y", 0.9396, 0.8737, 0.6111], ["O", 0.3766, 0.3342, 0.8363], ["O", 0.8125, 0.7679, 0.7889], ["O", 0.5002, 0.5379, 0.4983], ["O", 0.2006, 0.4783, 0.4406], ["O", 0.3873, 0.5992, 0.2749], ["O", 0.4141, 0.4825, 0.6323], ["O", 0.0972, 0.1101, 0.7488], ["O", 0.7648, 0.2524, 0.6168], ["Ti", 0.8264, 0.9859, 0.5173], ["O", 0.8753, 0.4109, 0.3205], ["Ti", 0.9251, 0.2635, 0.313], ["O", 0.6985, 0.791, 0.5711], ["O", 0.2715, 0.2771, 0.2714], ["O", 0.8329, 0.0805, 0.8006], ["H", 0.295, 0.2953, 0.2297], ["H", 0.4797, 0.0857, 0.2277], ["H", 0.108, 0.4133, 0.2257], ["H", 0.208, 0.1739, 0.2762], ["H", 0.1715, 0.7807, 0.9083], ["H", 0.221, 0.1474, 0.8851], ["H", 0.8279, 0.5649, 0.882], ["H", 0.9118, 0.1648, 0.8186]]}, "structure_after_r2scan": {"lattice_angstrom": [[11.0, 0.0, 0.0], [-5.5, 9.526, 0.0], [0.0, 0.0, 22.521]], "sites_fractional": [["Mo", 0.2369, 0.6213, 0.0614], ["S", 0.9047, 0.2875, 0.991], ["S", 0.9024, 0.2892, 0.1301], ["Mo", 0.404, 0.9549, 0.0628], ["S", 0.0711, 0.6216, 0.9913], ["S", 0.0675, 0.6184, 0.1296], ["Mo", 0.2369, 0.1223, 0.0633], ["S", 0.9046, 0.7882, 0.9919], ["S", 0.905, 0.7884, 0.1312], ["Mo", 0.4041, 0.4555, 0.0629], ["S", 0.0715, 0.1231, 0.9935], ["S", 0.0689, 0.1215, 0.1321], ["Mo", 0.5712, 0.7891, 0.062], ["S", 0.2379, 0.4541, 0.9928], ["S", 0.236, 0.4552, 0.1314], ["Mo", 0.5703, 0.2883, 0.062], ["S", 0.2392, 0.9585, 0.9946], ["S", 0.2363, 0.9537, 0.1323], ["Mo", 0.7378, 0.6218, 0.0618], ["S", 0.4029, 0.2886, 0.9933], ["S", 0.4048, 0.289, 0.1322], ["Mo", 0.9048, 0.9551, 0.0614], ["S", 0.5699, 0.6212, 0.993], ["S", 0.5728, 0.6236, 0.1321], ["Mo", 0.738, 0.1218, 0.0606], ["S", 0.4044, 0.789, 0.9927], ["S", 0.403, 0.7872, 0.1313], ["Mo", 0.9029, 0.4541, 0.0599], ["S", 0.5691, 0.121, 0.9924], ["S", 0.5731, 0.1224, 0.1309], ["Mo", 0.071, 0.7881, 0.0617], ["S", 0.7348, 0.4543, 0.9919], ["S", 0.7387, 0.4549, 0.1307], ["Mo", 0.0699, 0.2884, 0.062], ["S", 0.7376, 0.9541, 0.9915], ["S", 0.7398, 0.9567, 0.1296], ["Y", 0.473, 0.8595, 0.5464], ["O", 0.1762, 0.3401, 0.5391], ["O", 0.086, 0.4327, 0.2627], ["Ti", 0.3856, 0.5743, 0.6994], ["Ti", 0.353, 0.0635, 0.5016], ["Y", 0.7059, 0.2263, 0.7717], ["Ti", 0.9973, 0.8594, 0.461], ["O", 0.1424, 0.0034, 0.3031], ["Y", 0.2997, 0.2821, 0.6065], ["Y", 0.3155, 0.0356, 0.8161], ["O", 0.279, 0.8694, 0.5209], ["Ti", 0.4385, 0.8733, 0.7048], ["O", 0.1847, 0.9802, 0.4467], ["O", 0.9822, 0.5807, 0.6801], ["O", 0.2237, 0.4411, 0.7428], ["O", 0.5089, 0.0906, 0.551], ["Y", 0.5637, 0.4231, 0.802], ["O", 0.1801, 0.7227, 0.2442], ["Y", 0.9415, 0.1631, 0.6897], ["O", 0.5084, 0.2807, 0.6339], ["O", 0.4407, 0.0496, 0.2663], ["O", 0.1586, 0.0492, 0.8749], ["O", 0.3171, 0.0958, 0.7204], ["O", 0.535, 0.7805, 0.6986], ["Ti", 0.2174, 0.3841, 0.8248], ["O", 0.9044, 0.1835, 0.4685], ["O", 0.7149, 0.7974, 0.4616], ["Y", 0.3896, 0.8209, 0.2859], ["O", 0.0511, 0.3786, 0.6426], ["Y", 0.9668, 0.0057, 0.8219], ["O", 0.054, 0.2574, 0.3574], ["O", 0.0785, 0.8906, 0.7724], ["Y", 0.2285, 0.7566, 0.4304], ["O", 0.8736, 0.7415, 0.5304], ["O", 0.7154, 0.4237, 0.7354], ["O", 0.7788, 0.542, 0.8429], ["Ti", 0.0703, 0.5979, 0.2955], ["O", 0.2001, 0.6252, 0.3503], ["O", 0.7413, 0.5438, 0.4218], ["O", 0.0621, 0.2453, 0.8538], ["O", 0.9647, 0.6841, 0.3222], ["O", 0.602, 0.8941, 0.24], ["O", 0.0788, 0.6056, 0.7896], ["O", 0.5304, 0.57, 0.7416], ["O", 0.9827, 0.0014, 0.5064], ["Ti", 0.7472, 0.9832, 0.2867], ["Ti", 0.5561, 0.7354, 0.4151], ["Y", 0.1287, 0.2129, 0.4512], ["O", 0.581, 0.0675, 0.7051], ["O", 0.9309, 0.3339, 0.7451], ["Y", 0.513, 0.3815, 0.4425], ["Y", 0.9366, 0.3254, 0.5558], ["Ti", 0.8495, 0.5441, 0.4961], ["O", 0.0103, 0.6913, 0.4552], ["O", 0.3161, 0.2787, 0.3936], ["O", 0.8228, 0.86, 0.2802], ["Ti", 0.2408, 0.6999, 0.8254], ["Y", 0.691, 0.177, 0.4249], ["O", 0.3296, 0.2129, 0.5194], ["O", 0.3505, 0.9102, 0.367], ["Ti", 0.6714, 0.6715, 0.5256], ["O", 0.7624, 0.1234, 0.3433], ["Ti", 0.0701, 0.4844, 0.7087], ["O", 0.8109, 0.3643, 0.48], ["O", 0.2309, 0.8292, 0.8777], ["O", 0.6776, 0.4963, 0.5402], ["O", 0.7872, 0.6828, 0.6726], ["O", 0.6383, 0.9891, 0.4804], ["O", 0.2665, 0.6677, 0.6894], ["O", 0.5053, 0.571, 0.3761], ["O", 0.5307, 0.2101, 0.8212], ["O", 0.6838, 0.5298, 0.2867], ["O", 0.6078, 0.3054, 0.3627], ["Y", 0.2709, 0.448, 0.3412], ["O", 0.2684, 0.6368, 0.5553], ["Ti", 0.7039, 0.7597, 0.7183], ["O", 0.3918, 0.909, 0.632], ["O", 0.4116, 0.7305, 0.4582], ["Ti", 0.5536, 0.1472, 0.6288], ["Y", 0.9129, 0.658, 0.7609], ["O", 0.0869, 0.8706, 0.6438], ["Y", 0.7518, 0.4717, 0.637], ["Ti", 0.1381, 0.011, 0.705], ["O", 0.367, 0.863, 0.7817], ["O", 0.9369, 0.888, 0.3915], ["Y", 0.36, 0.1071, 0.3463], ["Ti", 0.2986, 0.5198, 0.509], ["O", 0.949, 0.5408, 0.5646], ["Y", 0.1512, 0.7214, 0.6103], ["O", 0.0991, 0.113, 0.6376], ["O", 0.601, 0.8389, 0.3487], ["O", 0.8882, 0.1393, 0.2489], ["O", 0.8178, 0.9344, 0.6847], ["Ti", 0.7568, 0.4801, 0.3444], ["Y", 0.5968, 0.6662, 0.281], ["Ti", 0.9759, 0.8587, 0.3162], ["O", 0.8472, 0.0891, 0.5798], ["O", 0.2797, 0.5722, 0.8543], ["O", 0.4726, 0.1457, 0.4414], ["Y", 0.9163, 0.9002, 0.6059], ["O", 0.3496, 0.3398, 0.8354], ["O", 0.7946, 0.7845, 0.7868], ["O", 0.482, 0.5443, 0.4991], ["O", 0.2116, 0.4578, 0.4391], ["O", 0.3858, 0.6058, 0.2716], ["O", 0.3893, 0.4999, 0.6316], ["O", 0.0766, 0.1231, 0.7477], ["O", 0.7438, 0.2656, 0.6204], ["Ti", 0.8117, 0.0165, 0.5055], ["O", 0.8869, 0.4156, 0.324], ["Ti", 0.9324, 0.2673, 0.3087], ["O", 0.6641, 0.7944, 0.574], ["O", 0.2746, 0.2756, 0.2713], ["O", 0.8143, 0.0914, 0.7962], ["H", 0.3012, 0.287, 0.2298], ["H", 0.5151, 0.1101, 0.2397], ["H", 0.149, 0.4503, 0.2297], ["H", 0.2001, 0.176, 0.2767], ["H", 0.1599, 0.8113, 0.9069], ["H", 0.1951, 0.1446, 0.8888], ["H", 0.8018, 0.5725, 0.8834], ["H", 0.8915, 0.1752, 0.8151]]}, "definitions": "The barrier for holes is the channel's valence edge less the insulator's, and that for electrons is the insulator's conduction edge less the channel's. By our own rule, the glass's valence edge passes over one filled level for every 20 anions, which in oxides usually puts it 0.2 to 0.7 eV under the highest, and with nitrogen can put it further. Its conduction edge passes over up to as many empty levels that are spread over fewer than ten atoms.", "run_times": ["r²SCAN and HSE06 on the channel in our DFT code, 2 runs (3 to 12 atoms): 8 to 30 s each on 16 vCPUs (AMD EPYC, Intel Xeon).", "melt, quench and vibrations of the glass with PET-MAD, 6 runs (99 atoms): 2,020 to 2,360 s each on 4 vCPUs (AMD EPYC).", "r²SCAN relaxation of the glass in our DFT code, 6 runs (99 atoms): 101 to 805 s each on 16 vCPUs (AMD EPYC, Intel Xeon).", "levels of the glass in our DFT code, once with HSE06 and twice with dielectric-dependent PBE0, 6 runs (99 atoms): 215 to 1,195 s each on 16 vCPUs (AMD EPYC, Intel Xeon).", "melt and quench of the film with PET-MAD, 16 runs (122 atoms): 1,054 to 2,323 s each on 4 vCPUs (AMD EPYC, Intel Xeon).", "relaxation of the sheet on the film with PET-MAD and D3, 16 runs (158 atoms): 390 to 633 s each on 4 vCPUs (AMD EPYC, Intel Xeon).", "r²SCAN+rVV10 relaxation of the stack in our DFT code, 16 runs (158 atoms): 59 to 191 s each on 16 vCPUs (AMD EPYC, Intel Xeon)."]}